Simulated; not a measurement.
{"formula": "Ca3BN3", "space_group": "P4/mmm", "property": "effective masses", "method": {"name": "r²SCAN without spin–orbit coupling or phonons, as the bare bands' conductivity masses, averaged over each edge's carriers at 300 K", "program": "The DFT code and BoltzTraP2 26.3.1", "known_error": "In our tests against HSE06 with spin–orbit coupling, r²SCAN's mean masses were 8% off for the electrons of 12 semiconductors and 13% off for the holes of nine, which were mostly too light."}, "notes": ["A carrier's mass is the harmonic mean over directions.", "The distance to the next band is the least at one k-point, among the states within 0.1 eV of the edge.", "Values are capped at 50 mₑ. A heavier mass is only rough, and the interpolation's noise can make it far too light."], "values": {"electron_mass_mₑ": 0.42, "electron_masses_by_direction_mₑ": {"in the ab plane": 0.51, "along c": 0.31}, "electron_density_of_states_mass_mₑ": 0.42, "effective_density_of_conduction_states_at_300_K_per_cm3": 6.7e+18, "conduction_bottom_at": "Γ", "distance_to_the_next_conduction_band_eV": 0.8, "hole_mass_mₑ": 0.83, "hole_masses_by_direction_mₑ": {"in the ab plane": 0.55, "along c": "over 50"}, "hole_density_of_states_mass_mₑ": 2.9, "effective_density_of_valence_states_at_300_K_per_cm3": 1.2e+20, "valence_top_at": "Z", "distance_to_the_next_valence_band_eV": 0.0}, "structure": {"cell": {"a": 3.547, "c": 8.108}, "sites": [["Ca", "1a", 0, 0, 0], ["Ca", "2h", 0.5, 0.5, 0.2771], ["B", "1b", 0, 0, 0.5], ["N", "1c", 0.5, 0.5, 0], ["N", "2g", 0, 0, 0.334]], "relaxed_in": "r²SCAN", "starting_structure": "a measured one from the Crystallography Open Database"}, "ground_state": {"method": "r²SCAN", "program": "dft", "energy_above_hull_meV_per_atom": 0, "magnetic_order": "none"}, "notes_on_the_results": {"notes": ["Holes, whose edge lies at Z: 0.55 mₑ in the ab plane and 160 along c, with a harmonic mean of 0.83. Their density-of-states mass, with all bands and valleys, is 2.86 mₑ. Two bands meet at the edge.", "The remaining notes are on the crystal's structure and ground state.", "At its size, the gap in r²SCAN is typically 20 to 40% too narrow, by our tests, and can be under half the real one."]}, "run_times": {"this_property": ["r²SCAN single point with band energies, 5 runs (7 atoms, 216 k-points): from 4 s (bands at 1 k-point) to 13 s (bands at 244 k-points) on 4 vCPUs, summing to 44 s.", "r²SCAN single point with band energies, 2 runs (7 atoms, 216 k-points, bands at 320 k-points): 3 to 6 s each on 16 vCPUs (AMD EPYC).", "BoltzTraP2, band interpolation and Boltzmann transport (7 atoms, 3 bands, 519 irreducible k-points): 22 s on 4 vCPUs (AMD EPYC).", "Together these used 6.8 vCPU-minutes."]}}